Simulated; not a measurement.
{"formula": "BeTe", "space_group": "P6_3mc", "property": "point defect", "of": {"defect": "interstitial Li"}, "method": {"name": "r²SCAN supercell at one k-point, searched from several starting structures in PBEsol, corrected for its size, and set against HSE06's band edges", "program": "VASP 6.6.1, with our DFT code for the band edges and the permittivity, and pydefect 0.10.1 for the correction"}, "notes": ["Charges from +1 to −1 were calculated, in a supercell of 48 atoms whose images lie 10.3 Å apart. There, at one mean-value k-point, away from Γ, VASP relaxed 17 defect structures with PBEsol, and then, with r²SCAN, the best at each charge that the defect held. A relaxation stops, often at its first step in the second functional, once it is predicted to gain under 4 meV more in the first or 8 meV in the second, and that gain is counted. One that runs out of steps may have up to 50 meV left. The size correction (after Kumagai and Oba) uses a static permittivity of 7.9 to 8.3 by axis.", "Only its likeliest places were calculated, so a lower one may have been missed. Only the nearest neighbours are listed, so longer bonds may be left out. HSE06 often makes so wide a gap too narrow, by a few tenths of an eV or, in the widest, by over 2 eV, so levels may lie further from one edge or both than is given, and one just inside the true gap may be missed. The edges' error also passes into the formation energies of charged states, and of those with a shallow or localised carrier.", "The remaining notes are on the crystal's structure and ground state.", "The gap in r²SCAN is typically 20 to 30% too narrow, by our tests.", "With spin–orbit coupling a gap in r²SCAN is usually too narrow, so it needn't be nearer the real one than the gap without."], "caution": "Some of these results are doubtful; see the notes after them.", "structure": {"cell": {"a": 3.987, "c": 6.582}, "sites": [["Be", "2b", "1/3", "2/3", 0], ["Te", "2b", "1/3", "2/3", 0.3736]], "relaxed_in": "r²SCAN", "starting_structure": "a calculated one from the Materials Project"}, "values": {"host_band_gap_eV": 2.92, "stable_charges": [1], "further_charges_may_be_stable": true, "transition_levels": [], "formation_energy_with_fermi_level_at_valence_band_top_eV": {"+1": 0.07}, "formation_energy_with_fermi_level_in_mid_gap_eV": 1.53, "growth_for_these_energies": {"favours_the_defect": "most", "chemical_potentials_from_elements_at_0_K_eV": {"Li": -1.33}, "in_equilibrium_with": ["elemental Be", "solid Li₂Te from the Materials Project"]}}, "ground_state": {"method": "r²SCAN", "program": "our DFT code", "energy_above_hull_meV_per_atom": 6, "magnetic_order": "none"}, "notes_on_the_results": {"notes": ["Aligned by the mean electrostatic potential, HSE06's valence-band top lies 0.28 eV below r²SCAN's, and its conduction-band bottom 0.07 eV above r²SCAN's, whose gap is 2.57 eV with the supercell's settings. These values leave out spin–orbit coupling, which narrows the ground state's gap by 0.29 eV. Unless it is said below, a deep level stays put while those edges move, so its depth changes by that edge's shift.", "At a charge of +1, it has 3 Be at 2.56 Å and 6 Te at 2.79 to 2.91 Å. At a charge of −1, it has 1 Be at 2.18 Å and 1 Te at 2.39 Å, and one Be atom has moved 1.5 Å away from it.", "From its element at 0 K, whatever else that would form, it costs 1.33 eV less.", "At a charge of −1 the defect has more electrons than its kind usually holds. The extra electrons may be trapped on the host's atoms beside it, and no run shows whether they would be lower if trapped far away. At charges of +1 and −1, six of the structures began with this Li exchanged with a nearby Be. Low-lying results were relaxed at neighbouring charges too. The promising ones were relaxed with r²SCAN too, and were to count only where they lay over 0.05 eV below the best other structure. In VASP's runs with r²SCAN, those led to a lower structure than the rest of the search did, by 1.43 eV at −1. At −1 this Li has taken the place of one Be, and lies 0.67 Å from that site. So the defect is there really Li on Be's site, with an interstitial Be 2.18 Å away. At −1 that Be has 2 Be at 2.05 Å, 1 Li at 2.18 Å and 3 Te at 2.42 to 2.47 Å. No barrier between the forms was calculated, so a higher one may persist, with other levels. Not every stable charge has that form, and a level between two forms holds only in equilibrium, since the atoms have to change places. Once this Li has the site of one Be, and that atom lies about 4.4 Å away or more, the two are taken as separate defects, and aren't counted here. Those may together cost less.", "A charge more negative than 0 would be unusual for this defect, and isn't counted. Whether a charge more negative than +1 is stable isn't known, since that turns on an energy that this method can't give.", "These numbers aren't settled, and are only for information. With the Fermi level at the valence-band top, the formation energy came out at 4.92 eV at a charge of −1. Counted from the valence-band top, the runs put the level (+1/−1) at 2.42 eV.", "The remaining notes are on the crystal's structure and ground state.", "The crystal lies 6 meV per atom above another structure of this formula, one from the Materials Project in space group F-43m."], "on_the_method": {"known_error": "This sort of defect wasn't checked systematically, but donors' levels deeper than 0.1 eV were 0.4 eV from measured ones on average, and anion vacancies' 0.6 eV; formation energies were 0.5 eV off for Schottky and Frenkel pairs, nearly all in halides, and a like calculation of neutral oxygen vacancies was 0.8 eV off."}}, "run_times": {"this_property": ["Our DFT code, r²SCAN single point (4 atoms, 144 k-points): 3 s on 4 vCPUs (AMD EPYC).", "Our DFT code, HSE06 single point (4 atoms, 144 k-points): 9 s on 16 vCPUs (AMD EPYC).", "Our DFT code, r²SCAN single point with band energies (4 atoms, 320 k-points, bands at 4 k-points): 8 s on 4 vCPUs (AMD EPYC).", "Our DFT code, r²SCAN DFPT Γ-point phonons, permittivity and Born charges with their ground state (4 atoms, 144 k-points, 600-point k-mesh for the density and further k-points of its own for the field's response): 31 s on 4 vCPUs (AMD EPYC).", "pydefect, finite-size charge corrections, 17 runs: 2 to 4 s each on 4 vCPUs, summing to 41 s.", "Its runs, timed or not, include those on the perfect crystal, and any on an element, but not those behind its hull of competing phases."]}}